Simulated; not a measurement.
{"formula": "UIrPt4", "space_group": "F-43m", "property": "Mössbauer parameters", "of": {"nucleus": "193Ir"}, "method": {"name": "r²SCAN", "program": "dft", "known_error": "In our tests its isomer shifts missed 7 measured ones by 0.12 mm/s on average, of a range of 2.5, but none was in an alloy."}, "notes": ["The parameters are for atoms at rest. They are calculated with harder PAW data than usual. Velocities are for the γ ray of 73 keV.", "The hyperfine field rests on the calculated magnetic order, leaves out its orbital and dipolar parts, which can be as large, and isn't given as a value. It has hardly been tested at this nucleus, and may be several times off.", "The isomer shift is against Ir metal, from the density at the nucleus by a straight line that is fitted to the measured shifts of 7 sites. So few sites make the known error itself unsure, and five of them are complex ions, which we calculated in salts of our own choice.", "The values leave out spin–orbit coupling.", "The remaining notes are on the crystal's structure and ground state.", "A partly filled 5f shell has several states in r²SCAN, and a calculation can end in one that is up to 0.1 eV per atom above the lowest, with another gap and another ranking of the magnetic orders. In our tests, r²SCAN's volumes for metals with moments on uranium ran from 4% too small to 7% too large.", "DFT can miss strong correlation in the 5f bands of uranium, so the real states at the Fermi level may be quite different.", "The magnetic orders were compared without spin–orbit coupling, which is strong on Ir, and can change which is lowest.", "r²SCAN can give a metal moments that are too large, or that the real one lacks, and can choose the wrong order."], "caution": "The crystal's structure or ground state is in some doubt; see the notes after the results.", "structure": {"cell": {"a": 7.441}, "sites": [["U", "4a", 0, 0, 0], ["Ir", "4c", 0.25, 0.25, 0.25], ["Pt", "16e", 0.6245, 0.6245, 0.6245]], "relaxed_in": "r²SCAN", "starting_structure": "a calculated one from the Materials Project"}, "values": {"sites": {"Ir": {"isomer_shift_mm_per_s": -0.76, "quadrupole_splitting_mm_per_s": 0, "contact_hyperfine_field_T": null}}}, "ground_state": {"method": "r²SCAN", "program": "dft", "energy_above_hull_meV_per_atom": 207, "magnetic_order": "ferrimagnetic"}, "notes_on_the_results": {"notes": ["At Ir the calculation gives a contact hyperfine field of size 30.0 T.", "By Löwdin's projections, Ir's d orbitals hold 7.96 electrons. These counts move charge from anions to cations, so they compare only between sites with like neighbours, and to about 0.03 electron.", "The remaining notes are on the crystal's structure and ground state.", "The ground state's moments on uranium are the spins alone, without the orbital moments that spin–orbit coupling brings. The real moments on uranium, and their order, may be quite different, and in many such metals they vanish."]}, "run_times": {"this_property": ["r²SCAN single point with electric field gradients (6 atoms, 16×16×16 k-mesh, spin-polarised, 800 eV cutoff): 2.5 min on 16 vCPUs (AMD EPYC).", "r²SCAN single point with electric field gradients (6 atoms, 12×12×12 k-mesh, spin-polarised, 800 eV cutoff): 2.4 min on 4 vCPUs (AMD EPYC).", "r²SCAN single point (6 atoms, 1,024 k-points, spin-polarised): 62 s on 4 vCPUs (AMD EPYC).", "Together these used 53 vCPU-minutes."]}}